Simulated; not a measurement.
{"formula": "Rh3Sn2S2", "space_group": "R-3m", "property": "barrier to an atom's migration", "of": {"atom": "S", "mechanism": "interstitial", "path": "the easiest that leads in all three directions"}, "method": {"name": "r²SCAN in a supercell, on paths from nudged elastic bands in the learned potential PET-OMat", "program": "The DFT code, with UPET 0.3.1 and ASE 3.30 for the paths", "known_error": ""}, "notes": ["The barrier is the least energy, above the lowest form of one isolated interstitial, at which the hops that were found join into one network in three directions. The energy to make the interstitial, its binding to other defects, and zero-point motion are left out.", "The supercell has 56 atoms and repeats every 11.0 Å, with the crystal's lattice held. The interstitial is neutral, since the crystal is a metal.", "The potential's own figures and the hops' lengths come from structures that the learned potential PET-OMat relaxed and DFT didn't. The potential was trained on PBE.", "Within one search, any second potential only recalculates the energies, with no atom moved, and its figures aren't given here.", "The search follows a limited number of forms and hops, and can miss a lower path.", "Fixed settings of the search for hops, unless a run says otherwise: BFGS relaxes the defect's forms to 0.015 eV/Å or for 150 steps, whichever comes first. Each hop is first relaxed halfway along, in up to 5 of the roomiest ways past the atoms in between. Only hops that may bear on a barrier, and a few more, get a band, by one of those ways. Another way gets one only if its middle lies below that band's top, so a lower way can be missed. A band starts with 5 to 9 images between its ends, and has springs of 1 eV/Å² and the improved tangent. FIRE moves it to 0.3 eV/Å or for 25 steps, and then, with its top image climbing and looser limits for the others, to 0.04 eV/Å or for 80 steps. A band that passes a resting place is split there. A top image that hasn't settled is then moved on its own, by BFGS. A hop is given up if its ends relax to other places, if over 0.12 eV/Å is left on its top image, or if an atom jumps over 2.2 Å between images. In a larger cell BFGS relaxes each form and saddle to 0.01 eV/Å or for 110 steps, with a saddle kept from moving along its unstable mode, or along its band if none is found. It counts as lost there if its fastest atom's distance to one of its 4 nearest neighbours changes by over 0.3 Å. Any band still running 120 minutes into the search is stopped, and so is any relaxation at 180 minutes.", "Fixed settings of the denser bands in PET-OMat: up to 12 hops that still have no saddle, and may decide the easiest path or the barrier that was asked for, get such bands from two starts, and keep the lower. Those have 7 to 35 images between their ends, whatever number the run has set, and springs of 5 eV/Å². FIRE moves them whole for up to 250 steps, and only then do their top images climb, by BFGS. They are given up 220 minutes into the search, and in this potential the search's other two limits on time are 180 minutes longer than usual.", "Fixed settings of DFT's correction of a hop: it takes up to 10 quasi-Newton steps, which start from the potential's force constants and move no atom over 0.2 Å. They end once the next is predicted to change the energy by under 0.02 eV, or 0.06 after the last that is allowed, and that change is added. A saddle whose first forces reach 0.15 eV/Å (rms) is also tested by a step off it, if any step is left.", "The values leave out spin–orbit coupling."], "caution": "Some of these results are doubtful; see the notes after them.", "structure": {"cell": {"a": 5.692, "c": 13.306}, "sites": [["Rh", "9d", 0.5, 0, 0.5], ["Sn", "3a", 0, 0, 0], ["Sn", "3b", 0, 0, 0.5], ["S", "6c", 0, 0, 0.2877]], "relaxed_in": "r²SCAN", "starting_structure": "a calculated one from the Materials Project"}, "values": {"barrier_in_all_three_directions_eV": 0.92, "hops_calculated_in_DFT": [{"between": "form B and form A", "atoms_move_by_Å": [1.31, 0.9], "saddle_above_the_lowest_form_eV": 0.42}, {"between": "form B and form A", "atoms_move_by_Å": [1.97, 0.9], "saddle_above_the_lowest_form_eV": 0.7}, {"between": "form A and form A", "atoms_move_by_Å": [2.24, 0.9, 0.9], "saddle_above_the_lowest_form_eV": 0.7}, {"between": "form B and form A", "atoms_move_by_Å": [2.24, 1.2], "saddle_above_the_lowest_form_eV": 0.7}, {"between": "form B and form B", "atoms_move_in_step": false, "atoms_move_by_Å": [3.26, 2.87], "saddle_above_the_lowest_form_eV": 0.92}, {"between": "form B and form B", "atoms_move_in_step": false, "atoms_move_by_Å": [3.26, 2.87], "saddle_above_the_lowest_form_eV": 0.95}, {"between": "form B and form B", "atoms_move_by_Å": [3.26, 2.33], "saddle_above_the_lowest_form_eV": 0.95}], "energy_above_the_lowest_form_eV": {"form B": 0.0, "form A": 0.08}, "neighbours_of_the_atom_that_moves_farthest": {"at_the_limiting_saddle": "2 Rh at 2.23 to 2.27 Å and 2 Sn at 2.47 to 2.54 Å", "nearest_other_atom_there": "S at 2.63 Å", "nearest_Rh_when_it_is_on_its_lattice_site": "3 at 2.30 Å"}, "by_the_learned_potential_alone": {"barrier_in_all_three_directions_without_size_correction_eV": null, "energies_along_the_limiting_hop_without_size_correction_eV": [0.38, 0.43, 0.53, 0.33, 0.04, 0.01, 0.1, 0.45, 0.68, 0.52, 0.14, 0.03, 0.13, 0.27, 0.07, 0.02, 0.02, 0.02, 0.12, 0.36, 0.59, 0.38, 0.25, 0.28, 0.29, 0.29, 0.25, 0.27, 0.37, 0.53, 0.7, 0.87, 1.04, 1.19, 0.99, 0.55, 0.38], "limiting_hop_bows_by_Å": 1.5}}, "ground_state": {"method": "r²SCAN", "program": "dft", "energy_above_hull_meV_per_atom": 15, "magnetic_order": "ferromagnetic", "kind_of_order_is_decided_in_this_method": false}, "notes_on_the_results": {"notes": ["As the potential relaxes it in this supercell, without DFT, the interstitial can rest in several forms. Form A is a pair of S atoms 2.05 Å apart, in place of one on a site of S. Form B, which is 0.38 eV higher, is at (0.51, 0.02, 0.26), with 2 Rh at 2.28 Å, 2 Sn at 2.45 to 2.52 Å and 3 S at 2.59 to 3.00 Å.", "The potential's figures are counted from its own lowest form, which it puts 0.38 eV below the one that is lowest in r²SCAN.", "The path passes a resting place that DFT didn't calculate, and that the potential, on a structure that it alone relaxed, puts within 0.25 eV of the lowest form. If DFT had it lower than that form, the barrier would be higher by the difference.", "The barrier isn't corrected for the strain between the defect and its periodic copies, which is often worth 0.1 eV. The potential's correction, from a cell of 224 atoms (15.9 Å), wasn't applied, since the potential misses r²SCAN's energy for a form or saddle here by over 0.2 eV. With the larger cell's energies, the potential's own barrier would go from 1.19 to 1.00 eV. No elastic band was run there, and its forms and saddles were only relaxed again, so one of them may have turned into another.", "In the potential, and before any correction for the cell's size, the limiting hop has a resting place on the way, 1.18 eV below the saddle.", "The supercell's net moment is 3.7 μB with the interstitial at rest, and 2.3 at the saddle. Each was started from one pattern of spins, and other states of the spins or orbitals, which weren't searched, could shift the barrier.", "On the potential's interstitial and saddle, r²SCAN found forces of 0.14 eV/Å (rms). Relaxing them in r²SCAN moved atoms by up to 0.16 Å. That took 1 step for the interstitial and 1 step for the saddle.", "Of 40 candidate hops, the potential has a finished band for 24. The search dropped 13 of the 40 beforehand, for lying over about 5 eV halfway or for sliding to another resting place. With no correction for the cell's size, it has the limiting hop's top at 1.19 eV. The lowest hops that this calculation left to the potential are one from form A to form A, in which the interstitial only turns in place, 2 atoms moving by 1.19 and 1.03 Å, with its top at 0.26 eV; one from form B to form B, in which 2 atoms move together, by 2.33 and 2.33 Å, at 0.53 eV; one from form A to form A, in which 4 atoms move, but not in step, by 2.69, 2.69, 1.20 and 1.20 Å, at 0.68 eV. Those with no finished band include one from form B to form B, of 3.00 Å along a, whose roughly relaxed middle lies at 0.78 eV.", "The easiest path, which crosses the crystal in the ab plane, takes 0.70 eV, by a calculation that rests partly on structures which only the potential relaxed. As the potential relaxes it, the path of the 0.70 eV hop bows 2.1 Å, so there may be other ways between its ends, which weren't followed.", "The potential's own barrier has no value, since the interstitial's forms shift against each other by 0.20 eV between supercells of 56 and 224 atoms. Taken as they stand, its energies give 1.19 eV in this supercell. PET-OMat takes no spins as input, and learned mostly from parallel ones.", "The remaining notes are on the crystal's structure and ground state.", "The magnetic order is undecided, since the lowest states are too close to rank with confidence. DFT often gives a metal weak moments that the real one lacks, so this one's may not be real."]}, "run_times": {"this_property": ["The learned potential PET-OMat, relaxations and nudged elastic bands for an interstitial's hops, then single points of the smaller cell in MACE-MPA-0 (57 atoms, at least 24 paths, minima and saddles relaxed again with 225 atoms): 2.7 h on 16 vCPUs (AMD EPYC).", "The learned potential PET-OMat, finite-difference Hessian to precondition DFT's steps, 9 runs (57 atoms): 25 to 54 s each on 4 vCPUs (AMD EPYC), summing to 6.2 min.", "r²SCAN single point, 11 runs (57 atoms, 4×4×4 k-mesh, spin-polarised): 3.5 to 7.8 min each on 16 vCPUs (AMD EPYC), summing to 68 min.", "r²SCAN single point, 10 runs (57 atoms, 4×4×4 k-mesh, spin-polarised): 4.5 to 6.2 min each on 16 vCPUs (AMD EPYC), summing to 53 min.", "Together these used 76 vCPU-hours."]}}